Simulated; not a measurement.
{"property": "adsorption energy", "adsorbate": "H2O2", "adsorbate_name": "hydrogen peroxide", "adsorbate_formula": "H2O2", "surface": "α-cristobalite SiO₂(101) with 4.9 single silanols per nm²", "series": ["Adsorption of oxidants on α-cristobalite SiO₂(101) with 4.9 single silanols per nm², changing the oxidant", "Adsorption of H2O2 on hydroxylated crystalline oxides, changing the oxide", "Adsorption of H2O2 on hydroxylated SiO₂, changing its form and face", "Adsorption of H2O2 on the metals, nitrides and oxides that meet in selective deposition, changing the surface", "Adsorption of H2O2 on α-cristobalite SiO₂(101), changing how the surface is ended"], "definition": "The energy of the slab with one adsorbate, less those of the relaxed clean slab and the free adsorbate, so that a negative one means binding. It has no zero-point, thermal or spin–orbit term.", "method": "Plane-wave PAW DFT, with a dipole correction and Gaussian smearing of 0.01 eV, extrapolated to none. r²SCAN+rVV10 relaxed the slabs at a cutoff of 570 eV with the Γ point. rev-vdW-DF2, RPBE-D3, HSE06-D3 and ωB97M-V are self-consistent single points on those structures, at 510 eV (570 for ωB97M-V). D3 is the dftd3 library's, with zero damping for RPBE and Becke–Johnson damping for HSE06. The free adsorbate is in a box, at Γ. The DFT code's cutoffs are the middle of a smooth edge, and its single points have its search for lower electronic states. The slab's runs have no spin, and that with the adsorbate was tested for a magnetic state.", "slab": "The slab was cut from the bulk crystal, with two sheets of tetrahedra. Its lowest layers are held at the bulk's places, and their cut bonds are capped with H. Its top was annealed with the learned potential PET-MAD-S 1.6, and r²SCAN+rVV10 then chose among several forms. Its cell has 64 O, 32 Si and 16 H, and one adsorbate on one side, which is 0.61 per nm².", "search": "The learned potential PET-MAD with D3 proposed poses from 80 starts and 48 further moves. DFT took a few steps in 10 trials, and went on to relax 4. The search was for the whole molecule, and didn't look for its reactions, whose products may lie much lower. Starts were put in contact, so a barrier may lie between the gas and a structure here.", "known_errors": "Against 14 measured energies of small molecules on hydroxylated silica, r²SCAN+rVV10 failed our check. It missed them by 0.51 eV on average (95% of their mean), mostly binding too strongly, and changes between like cases by 0.30 eV (326%). The other methods' errors in the energies were 83% in rev-vdW-DF2, 78% in RPBE-D3, 101% in HSE06-D3 and 93% in ωB97M-V. All but one of those cases set a powder against the best site of a small patch of glass, which has deep hollows and strained Si. They leave out additions across a Si–O bond, by a rule made after the first results. On quartz, the one crystal, r²SCAN+rVV10's error was 5%. In 76 adsorptions of molecules on silicon and, less often, its oxide and nitride, mostly weak ones, the mean differences from our values corrected to CCSD(T) were 8% (0.05 eV) for r²SCAN+rVV10, 10% for rev-vdW-DF2, 12% for ωB97M-V, 15% for RPBE-D3 and 17% for HSE06-D3. In 70 random cases, two searches that were at least as thorough as this one differed by over 0.05 eV in five (by up to 1.2 eV, or about 50%), and in a sixth only one of them found a minimum with the molecule whole. So a lower structure is missed in a few per cent or more. In 25 cases, 1.3 to 2 times the area moved the energy by 0.02 eV on average (1%), and 0.19 at most. In 27 cases on nine crystalline faces, a slab half as thick again moved it by 0.01 eV on average (1%) and 0.08 at most, but on rutile TiO₂(110) the thickness moved it by up to 0.3 eV (12%).", "adsorption_energy_eV": {"r²SCAN+rVV10": -0.75, "rev-vdW-DF2": -0.71, "RPBE-D3": -0.57, "HSE06-D3": -0.72, "ωB97M-V": -0.67}, "agreement": "The 5 functionals agree on the sign. They span 0.18 eV, or 24% of r²SCAN+rVV10's value.", "log10_of_the_desorption_rate_per_s": {"about": "Only an estimate, which takes the binding energy for the barrier. Its prefactor of 1e15 per second is assumed, and could be off by two or three powers of ten. Each 0.1 eV of error in the energy is about another, and r²SCAN+rVV10 mostly binds too strongly, so the true rate is probably higher, and may lie outside the range. A reaction may come first.", "150 °C": {"r²SCAN+rVV10": 6, "range_over_the_functionals": [6, 8]}, "300 °C": {"r²SCAN+rVV10": 8, "range_over_the_functionals": [8, 10]}}, "in_r²SCAN+rVV10": {"geometry": {"about": "A bond here is a distance within 0.4 Å of the sum of two covalent radii, or 0.3 Å with H.", "binding": "No atom of it is within bonding distance of the surface. It donates 1 hydrogen bond and accepts 2 hydrogen bonds.", "hydrogen_bonds_ang": [{"adsorbate O–H···O": 1.66}, {"surface O–H···O": 1.79}, {"surface O–H···O": 1.8}], "height_of_its_lowest_O_over_the_outermost_O_ang": 1.36, "its_most_changed_bonds_free_and_adsorbed_ang": {"O–H": [[0.965, 0.993], [0.966, 0.967]], "O–O": [[1.451, 1.449]]}, "largest_move_in_the_slab_but_for_H_ang": {"O": 0.5}, "shortest_distance_to_its_periodic_images_ang": 10.9}, "parts_of_the_energy_eV": {"straining_the_slab": 0.22, "straining_the_adsorbate": 0.02, "joining_the_two_in_those_shapes": -0.99}, "rVV10's_term_within_the_whole_eV": -0.1, "bader_charges_e": {"net_on_the_adsorbate's_atoms": 0.01, "at_its_closest_bonds_before_and_after": {"adsorbate H (which had bonds to 1 O)": [0.57, 0.64], "surface O (which had bonds to 1 H and 1 Si)": [-1.45, -1.45], "surface H (which had bonds to 1 O)": [0.62, 0.65], "adsorbate O (which had bonds to 1 H and 1 O)": [-0.57, -0.6]}}, "dipole_of_the_free_adsorbate_debye": 1.75, "shift_of_the_vacuum_level_on_adsorption_eV": -0.35, "vibrations": {"about": "Harmonic and unscaled. The slab is fixed. Modes against the surface are rough, and those under 100 cm⁻¹ aren't listed.", "free_per_cm": [3758, 3757, 1439, 1333, 942, 377], "adsorbed_per_cm": [3751, 3232, 1562, 1358, 956, 821, 374, 257, 187, 155, 114], "change_of_zero_point_energy_on_adsorption_eV": 0.08}, "other_relaxed_structures": [{"binding": "No atom of it is within bonding distance of the surface. It donates 2 hydrogen bonds and accepts 2 hydrogen bonds.", "energy_from_the_same_zero_eV": -0.7}], "structure": {"about": "In Å, from the slab's nearest atom, with z along the outward normal.", "cell_ang": [[12.857, 0.0, 0.0], [-2.052, 12.692, 0.0], [0.0, 0.0, 25.0]], "adsorbate": ["O -2.05 0.73 1.49", "O -1.88 2.17 1.39", "H -1.23 0.43 1.03", "H -1.73 2.40 2.31"], "nearest_atoms_of_the_slab": ["O 0.00 0.00 0.00", "H -3.28 2.92 0.57", "H -3.25 0.13 0.30", "H 0.12 -0.96 -0.04", "O -3.97 3.40 0.08", "O -3.95 -0.25 -0.26", "Si 0.16 0.80 -1.43", "O -1.20 1.62 -1.71", "Si -3.61 4.03 -1.37", "O 1.40 1.82 -1.33"]}}, "orbital_levels_from_the_vacuum_eV": {"about": "A thin slab's edges differ from a thick crystal's, and may be those of either face. An empty level within 1.2 eV of the vacuum is left out.", "r²SCAN+rVV10": {"clean_slab_over_the_whole_zone": {"highest_filled": -8.31, "lowest_empty": -1.59}, "free_adsorbate": {"highest_filled": -6.84}, "with_the_adsorbate_on_the_mesh": {"highest_filled": -7.7, "lowest_empty": -1.6, "shares_of_those_on_the_adsorbate": [0.78, 0.9]}}, "HSE06": {"clean_slab_over_the_whole_zone": {"highest_filled": -9.17, "lowest_empty": -1.4}, "free_adsorbate": {"highest_filled": -7.98}, "with_the_adsorbate_on_the_mesh": {"highest_filled": -8.71, "shares_of_those_on_the_adsorbate": [0.15]}}}, "runs_below": "They are those on the slab with its adsorbate, and any that ran out of memory. The references' had like inputs, and are left out with their warnings. The first steps were stopped after six on purpose, which the DFT code can call a failure.", "run_times": ["search for poses with the learned potential PET-MAD-S 1.6.0 and D3 (116 atoms): 2,160 s on 16 vCPUs (AMD EPYC).", "r²SCAN+rVV10 first steps from several poses in the DFT code, 3 runs (116 atoms): 145 to 289 s each on 8 vCPUs (AMD EPYC).", "r²SCAN+rVV10 relaxation, 4 runs (116 atoms): 72 to 168 s each on 8 vCPUs (AMD EPYC).", "r²SCAN+rVV10 forces at displaced structures, for vibrations, in the DFT code (116 atoms): 1,150 s on 8 vCPUs (Intel Xeon).", "r²SCAN+rVV10 single point, 2 runs (116 atoms): 86 to 185 s each on 8 vCPUs (AMD EPYC).", "rev-vdW-DF2 and RPBE single points (116 atoms): 35 s on 8 vCPUs (AMD EPYC).", "HSE06 single point (116 atoms): 15 s on one H200.", "ωB97M-V single point (116 atoms): 21 s on one H200."]}